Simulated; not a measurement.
{"series": "Binding of C₅H₇NO₄²⁻, to give M(III) with 1 × L-glutamate, at a net charge of +1", "what_changes": "the element M", "about": "These values are gathered from the members' own records, and the series may have further members that aren't given here. A pair of members is compared in the methods that have both. The methods disagree on it if two put it in opposite orders, each by more than any stated margin, and it's otherwise too close to tell if one is within that margin. Signs are counted likewise. A percentage is null where the mean size is within the margin. Agreement between methods doesn't show that they're right.", "quantities": [{"quantity": "log₁₀ K of binding, with 12 outer waters", "methods_and_checks": ["Single points in def2-TZVPD and SMD water, with any CCSD(T) in a local approximation (DLPNO) and near its basis limit, on B3LYP-D4's structures and vibrations of the lowest forms that a learned potential proposed, at 25 °C. Any CCSD(T) has ωB97M-V's outer waters. All methods share their arrangements, which scatter by about 6 kJ/mol a solute, so small differences between members may be chance. Against 553 binding constants that were measured, or follow from measured constants, ωB97M-V's values with 12 outer waters were 2.5 powers of ten off on average (50% of their mean size), with a mean error of +1.8. The other methods' average misses were: PBE0-D3(BJ) 3.3, r²SCAN-D4 2.9, CCSD(T) 2.5 (on 131). Between like-charged cases that differ only in the ion or the ligand, the 2741 changes were off by 67% of their measured mean size, and 92% of the 1754 of a power of ten or more had the right sign. Within one oxidation state, the 2708 changes were off by 67% of their measured mean size, and 92% of the 1736 of a power of ten or more had the right sign. The check of ωB97M-V, whose marks were 2 powers of ten, 50% and 85%, was missed."], "members": [{"member": "Al", "note": "[Al(H₂O)₆]³⁺ + C₅H₇NO₄²⁻ ⇌ [Al(C₅H₈NO₄)(OH)(H₂O)₄]⁺ + H₂O.", "ωB97M-V": 9.5, "PBE0-D3(BJ)": 11.1, "r²SCAN-D4": 10.3}, {"member": "Fe", "note": "[Fe(H₂O)₆]³⁺ + C₅H₇NO₄²⁻ ⇌ [Fe(C₅H₈NO₄)(OH)(H₂O)₃]⁺ + 2 H₂O.", "ωB97M-V": 12.3, "PBE0-D3(BJ)": 14.9, "r²SCAN-D4": 14.0}, {"member": "Ga", "note": "[Ga(H₂O)₆]³⁺ + C₅H₇NO₄²⁻ ⇌ [Ga(C₅H₇NO₄)(H₂O)₃]⁺ + 3 H₂O.", "ωB97M-V": 10.8, "PBE0-D3(BJ)": 12.9, "r²SCAN-D4": 10.9}, {"member": "Ru", "note": "[Ru(H₂O)₆]³⁺ + C₅H₇NO₄²⁻ ⇌ [Ru(C₅H₈NO₄)(OH)(H₂O)₃]⁺ + 2 H₂O.", "ωB97M-V": 18.2, "PBE0-D3(BJ)": 20.5, "r²SCAN-D4": 20.2}, {"member": "In", "note": "[In(H₂O)₆]³⁺ + C₅H₇NO₄²⁻ ⇌ [In(C₅H₇NO₄)(H₂O)₃]⁺ + 3 H₂O.", "ωB97M-V": 13.5, "PBE0-D3(BJ)": 15.4, "r²SCAN-D4": 13.6, "CCSD(T)": 16.4}, {"member": "Ce", "note": "[Ce(H₂O)₈]³⁺ + C₅H₇NO₄²⁻ ⇌ [Ce(C₅H₇NO₄)(H₂O)₅]⁺ + 3 H₂O.", "ωB97M-V": 8.3, "PBE0-D3(BJ)": 10.7, "r²SCAN-D4": 9.4}], "agreement": {"margin": 0.5, "all methods": {"on_each_member's_sign": {"agree": 6, "disagree": 0}, "on_each_pair's_order": {"agree": 13, "disagree": 0, "too_close_to_tell": 2}}, "PBE0-D3(BJ) against ωB97M-V": {"on_each_member's_sign": {"agree": 6, "disagree": 0}, "on_each_pair's_order": {"agree": 13, "disagree": 0, "too_close_to_tell": 2}, "mean_difference": 2.15, "mean_absolute_difference_as_percent_of_the_mean_size": 17.8, "mean_absolute_difference_in_changes_between_members_as_percent_of_their_mean_size": 10.6}, "r²SCAN-D4 against ωB97M-V": {"on_each_member's_sign": {"agree": 6, "disagree": 0}, "on_each_pair's_order": {"agree": 14, "disagree": 0, "too_close_to_tell": 1}, "mean_difference": 0.967, "mean_absolute_difference_as_percent_of_the_mean_size": 8.0, "mean_absolute_difference_in_changes_between_members_as_percent_of_their_mean_size": 23.2}}}, {"quantity": "log₁₀ K of binding, with no outer waters", "methods_and_checks": ["Single points in def2-TZVPD and SMD water, with any CCSD(T) in a local approximation (DLPNO) and near its basis limit, on B3LYP-D4's structures and vibrations of the lowest forms that a learned potential proposed, at 25 °C. Each species' form was chosen by ωB97M-V, allowing for outer waters, and so needn't be its lowest without them, or in another method. Against 553 binding constants that were measured, or follow from measured constants, ωB97M-V's values with no outer waters were 9.3 powers of ten off on average (185% of their mean size), with a mean error of +9.3. The other methods' average misses were: PBE0-D3(BJ) 10.0, r²SCAN-D4 10.1, LC-ωPBE-D3(BJ) 10.4, CCSD(T) 9.1 (on 188). Between like-charged cases that differ only in the ion or the ligand, the 2741 changes were off by 121% of their measured mean size, and 93% of the 1754 of a power of ten or more had the right sign. Within one oxidation state, the 2708 changes were off by 120% of their measured mean size, and 93% of the 1736 of a power of ten or more had the right sign. The check of ωB97M-V, whose marks were 2 powers of ten, 50% and 85%, was missed."], "members": [{"member": "Al", "note": "[Al(H₂O)₆]³⁺ + C₅H₇NO₄²⁻ ⇌ [Al(C₅H₈NO₄)(OH)(H₂O)₄]⁺ + H₂O.", "ωB97M-V": 26.9, "PBE0-D3(BJ)": 28.9, "r²SCAN-D4": 29.3, "LC-ωPBE-D3(BJ)": 27.6}, {"member": "Fe", "note": "[Fe(H₂O)₆]³⁺ + C₅H₇NO₄²⁻ ⇌ [Fe(C₅H₈NO₄)(OH)(H₂O)₃]⁺ + 2 H₂O.", "ωB97M-V": 33.8, "PBE0-D3(BJ)": 35.6, "r²SCAN-D4": 35.9, "LC-ωPBE-D3(BJ)": 36.0}, {"member": "Ga", "note": "[Ga(H₂O)₆]³⁺ + C₅H₇NO₄²⁻ ⇌ [Ga(C₅H₇NO₄)(H₂O)₃]⁺ + 3 H₂O.", "ωB97M-V": 31.6, "PBE0-D3(BJ)": 32.9, "r²SCAN-D4": 31.4, "LC-ωPBE-D3(BJ)": 33.7}, {"member": "Ru", "note": "[Ru(H₂O)₆]³⁺ + C₅H₇NO₄²⁻ ⇌ [Ru(C₅H₈NO₄)(OH)(H₂O)₃]⁺ + 2 H₂O.", "ωB97M-V": 39.4, "PBE0-D3(BJ)": 41.9, "r²SCAN-D4": 42.3, "LC-ωPBE-D3(BJ)": 40.2}, {"member": "In", "note": "[In(H₂O)₆]³⁺ + C₅H₇NO₄²⁻ ⇌ [In(C₅H₇NO₄)(H₂O)₃]⁺ + 3 H₂O.", "ωB97M-V": 29.0, "PBE0-D3(BJ)": 30.3, "r²SCAN-D4": 29.0, "LC-ωPBE-D3(BJ)": 30.8, "CCSD(T)": 31.9}, {"member": "Ce", "note": "[Ce(H₂O)₈]³⁺ + C₅H₇NO₄²⁻ ⇌ [Ce(C₅H₇NO₄)(H₂O)₅]⁺ + 3 H₂O.", "ωB97M-V": 18.4, "PBE0-D3(BJ)": 19.4, "r²SCAN-D4": 18.7, "LC-ωPBE-D3(BJ)": 19.7}], "agreement": {"margin": 0.5, "all methods": {"on_each_member's_sign": {"agree": 6, "disagree": 0}, "on_each_pair's_order": {"agree": 14, "disagree": 0, "too_close_to_tell": 1}}, "PBE0-D3(BJ) against ωB97M-V": {"on_each_member's_sign": {"agree": 6, "disagree": 0}, "on_each_pair's_order": {"agree": 15, "disagree": 0}, "mean_difference": 1.65, "mean_absolute_difference_as_percent_of_the_mean_size": 5.5, "mean_absolute_difference_in_changes_between_members_as_percent_of_their_mean_size": 7.9}, "r²SCAN-D4 against ωB97M-V": {"on_each_member's_sign": {"agree": 6, "disagree": 0}, "on_each_pair's_order": {"agree": 14, "disagree": 0, "too_close_to_tell": 1}, "mean_difference": 1.25, "mean_absolute_difference_as_percent_of_the_mean_size": 4.4, "mean_absolute_difference_in_changes_between_members_as_percent_of_their_mean_size": 19.1}, "LC-ωPBE-D3(BJ) against ωB97M-V": {"on_each_member's_sign": {"agree": 6, "disagree": 0}, "on_each_pair's_order": {"agree": 15, "disagree": 0}, "mean_difference": 1.48, "mean_absolute_difference_as_percent_of_the_mean_size": 5.0, "mean_absolute_difference_in_changes_between_members_as_percent_of_their_mean_size": 9.3}}}, {"quantity": "the product's shortest bond from the centre to that ligand, in Å", "methods_and_checks": ["B3LYP-D4 in C-PCM water, with no outer waters. Each species' form was chosen by ωB97M-V, allowing for outer waters, and so needn't be its lowest without them, or in another method."], "members": [{"member": "Al", "note": "In [Al(C₅H₈NO₄)(OH)(H₂O)₄]⁺.", "B3LYP-D4": 1.914}, {"member": "Fe", "note": "In [Fe(C₅H₈NO₄)(OH)(H₂O)₃]⁺.", "B3LYP-D4": 2.016}, {"member": "Ga", "note": "In [Ga(C₅H₇NO₄)(H₂O)₃]⁺.", "B3LYP-D4": 1.93}, {"member": "Ru", "note": "In [Ru(C₅H₈NO₄)(OH)(H₂O)₃]⁺.", "B3LYP-D4": 2.001}, {"member": "In", "note": "In [In(C₅H₇NO₄)(H₂O)₃]⁺.", "B3LYP-D4": 2.133}, {"member": "Ce", "note": "In [Ce(C₅H₇NO₄)(H₂O)₅]⁺.", "B3LYP-D4": 2.413}]}]}